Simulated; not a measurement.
{"formula": "VCrP2", "space_group": "P-3m1", "property": "plasma frequency and Fermi velocity", "method": {"name": "r²SCAN", "program": "The DFT code and BoltzTraP2 26.3.1", "known_error": "In our tests on 28 metals, its plasma frequencies missed the measured ones by 13% in the median and were mostly too high, most of all in the magnets Fe and FeSn, at 1.7 and 2.6 times the measured."}, "notes": ["BoltzTraP2 interpolated the bands from 1300 irreducible k-points. The sums over the Fermi surface are at 300 K, without spin–orbit coupling, averaged over magnetic domains. The plasma frequency is Drude's, unscreened. All electrons are taken to have one mean free path λ, which isn't calculated. Correlations that make electrons heavier are left out.", "These are the figures of the magnetic order that is given, and can change much with that order.", "The remaining notes are on the crystal's structure and ground state.", "r²SCAN can give a metal moments that are too large, or that the real one lacks, and can choose the wrong order."], "caution": "The crystal's structure or ground state is in some doubt; see the notes after the results.", "values": {"plasma_frequency_eV": 1.72, "rms_fermi_velocity_1e5_m_per_s": 3.27, "resistivity_times_mean_free_path_1e-16_ohm_m2": 56.3, "lowest_plasma_frequency_eV": 1.61, "highest_plasma_frequency_eV": 1.93, "resistivity_times_mean_free_path_along_best_axis_1e-16_ohm_m2": 46.6, "resistivity_times_mean_free_path_along_worst_axis_1e-16_ohm_m2": 62.8}, "structure": {"cell": {"a": 3.342, "c": 5.853}, "sites": [["V", "1a", 0, 0, 0], ["Cr", "1b", 0, 0, 0.5], ["P", "2d", "1/3", "2/3", 0.2542]], "relaxed_in": "r²SCAN", "starting_structure": "a calculated one from the Alexandria database"}, "ground_state": {"method": "r²SCAN", "program": "dft", "energy_above_hull_meV_per_atom": 0, "magnetic_order": "antiferromagnetic"}, "notes_on_the_results": {"notes": ["The plasma frequency is 1.61 eV in the ab plane and 1.93 along c, with a root mean square of 1.72. On their own k-mesh, these sums have 0.15 states per eV and atom at the Fermi level.", "The resistivity times λ is 62.8 × 10⁻¹⁶ Ω m² in the ab plane and 46.6 along c, with a harmonic mean of 56.3.", "The remaining notes are on the crystal's structure and ground state.", "In its magnetic order, a distortion strains the crystal by up to 1.3% and shifts atoms by up to 0.02 Å, which is averaged out in the structure that is given."]}, "run_times": {"this_property": ["r²SCAN single point with band energies, 6 runs (8 atoms, 720 k-points, spin-polarised): from 12 s (bands at 650 k-points) to 51 s (bands at 496 k-points) on 16 vCPUs, summing to 2.8 min.", "BoltzTraP2, band interpolation and Boltzmann transport, 3 runs (8 atoms, 8 bands): from 3 s (186 irreducible k-points) to 11 s (1,300 irreducible k-points) on 4 vCPUs (AMD EPYC), summing to 17 s.", "Together these used 46 vCPU-minutes."]}}